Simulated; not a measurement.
{"formula": "Na6W6O19(SeO3)2", "space_group": "C2", "property": "relaxed structure and formation energy", "method": {"name": "r²SCAN", "program": "dft", "known_error": "On oxides and halides in our tests, it missed measured formation enthalpies by 0.07 eV per atom and volumes by 1% on average. Its competing phases and elements may have used any of our builds. Put on one zero, their energies agreed within 0.13 meV per atom in nine of ten, but about one magnetic run in fifty ended in another state."}, "notes": ["A learned potential took the relaxation's first steps, and DFT finished it. No distortion of lower symmetry was looked for, except any that an order of spins or orbitals brings, so the crystal may be unstable against one.", "The values with spin–orbit coupling rest on a further run, with no atom moved. All the others leave it out.", "The hull is built from a list of measured and predicted phases of these elements, in the same method. Most of those were relaxed by a learned potential and then loosely by DFT, which in a few left the potential's cell as it was.", "In our tests the cohesive energies of 22 transition metals missed by 0.4 eV per atom on average, and a compound carries its elements' errors in proportion.", "A label such as Na1 counts that element's sites, in the structure's order.", "The formation energy is relative to bcc Na, bcc W, trigonal Se and O₂ molecules.", "Our list of phases has no other structure of this formula, so none was compared.", "The gap in r²SCAN is typically 20 to 30% too narrow, by our tests.", "With spin–orbit coupling a gap in r²SCAN is usually too narrow, so it needn't be nearer the real one than the gap without."], "caution": "Some of these results are doubtful; see the notes after them.", "values": {"formation_energy_eV_per_atom": -2.117, "energy_above_hull_meV_per_atom": 0, "cohesive_energy_eV_per_atom": 5.46, "band_gap_eV": 2.61, "gap_is_direct": false, "least_direct_gap_eV": 2.62, "density_g_per_cm3": 5.82, "volume_Å3_per_atom": 13.15, "magnetic_order": "none", "formation_energy_with_spin_orbit_eV_per_atom": -2.108, "band_gap_with_spin_orbit_eV": 2.49, "least_direct_gap_with_spin_orbit_eV": 2.51, "dimensions_of_bonding": 3, "is_polar": true, "nearest_neighbours_Å": {"Se–O": 1.68, "W–O": 1.72, "Na–O": 2.23}, "neighbours": {"Na1": "8 O at 2.36 to 2.80 Å", "Na2": "7 O (6 at 2.33 to 2.71 and 1 at 3.14 Å) [2 more O at 3.42 to 3.51 Å]", "Na3": "7 O at 2.34 to 2.56 Å", "Na4": "8 O at 2.23 to 2.89 Å [distorted NaO₈ hexagonal bipyramid]", "Na5": "8 O (5 at 2.35 to 2.48 and 3 at 2.88 to 3.08 Å)", "Na6": "7 O at 2.28 to 2.70 Å", "W1": "6 O (4 at 1.73 to 1.93 and 2 at 2.17 to 2.36 Å) [WO₆ octahedron, uneven bonds, angles 69 to 104°]", "W2": "6 O at 1.73 to 2.39 Å [WO₆ octahedron, uneven bonds, angles 69 to 105°]", "W3, W4 and W5": "6 O (5 at 1.72 to 1.98 and 1 at 2.29 to 2.30 Å) [WO₆ octahedron, uneven bonds, angles 76 to 104°]", "W6": "6 O at 1.75 to 2.11 Å [WO₆ octahedron, uneven bonds, angles 82 to 100°]", "Se1 and Se2": "3 O at 1.68 to 1.78 Å [SeO₃ trigonal pyramid]", "O1, O2, O4, O5 and O13": "1 W at 1.73 to 1.74 Å and 2 Na (1 at 2.33 to 2.36 and 1 at 2.71 to 3.02 Å)", "O3, O11, O16 and O21": "2 W at 1.88 to 1.96 Å (140 to 158° apart) and 1 Na at 2.57 to 2.80 Å", "O6 and O15": "2 W at 1.87 to 1.98 Å (140 to 148° apart) and 2 Na (1 at 2.43 to 2.59 and 1 at 3.08 to 3.14 Å)", "O7 and O8": "2 W (1 at 1.83 to 1.84 and 1 at 2.14 to 2.17 Å) (119 to 120° apart) and 2 Na at 2.45 to 2.75 Å", "O9 and O10": "1 Se at 1.74 to 1.75 Å, 2 W at 2.29 to 2.39 Å and 1 Na at 2.55 to 2.56 Å", "O12": "1 W at 1.72 Å and 1 Na at 2.34 Å", "O14 and O25": "2 W at 1.89 to 1.97 Å (129 to 144° apart) and 2 Na at 2.48 to 2.74 Å", "O17": "1 Se at 1.69 Å, 1 W at 2.30 Å and 1 Na at 2.48 Å", "O18 and O19": "1 Se at 1.68 Å and 3 Na at 2.23 to 2.46 Å", "O20": "1 W at 1.74 Å and 2 Na at 2.29 and 2.43 Å", "O22": "2 W at 1.89 and 1.96 Å (152° apart) and 2 Na at 2.88 and 2.89 Å", "O23": "1 Se at 1.78 Å, 1 W at 2.11 Å (Se–O–W 128°) and 2 Na at 2.54 and 2.70 Å", "O24": "1 W at 1.75 Å and 3 Na (1 at 2.37, 1 at 2.42 and 1 at 2.53 Å)"}, "shortest_distances_of_other_pairs_Å": {"Na–Se": 3.09, "Na–Na": 3.33, "W–W": 3.45, "Na–W": 3.49}, "lowest_mixture_of_other_formulas": [{"formula": "Na2WO3(SeO3)", "space_group": "P2_13", "share_of_atoms": 0.513, "formation_energy_eV_per_atom": -1.895, "structure_is_by_analogy": true}, {"formula": "Na2W4O13", "space_group": "P-1", "share_of_atoms": 0.487, "formation_energy_eV_per_atom": -2.333, "structure_is_from": "the Materials Project"}], "energy_above_that_mixture_meV_per_atom": -9}, "measured": ["Measured at 298 K: a = 42.169 Å, b = 7.269 Å, c = 6.749 Å and β = 98.48° (Nguyen and Halasyamani, Inorganic Chemistry, 2013; COD 4334038). The relaxed volume is 0.2% larger. In the measured cell, the relaxed fractional coordinates put every atom within 0.07 Å of its measured place.", "Measured: volume 13.12 Å³/atom (298 K, diffraction)."], "structure": {"cell": {"a": 42.282, "b": 7.267, "c": 6.753, "beta": 98.68}, "sites": [["Na", "4c", 0.037, 0.0014, 0.3175], ["Na", "4c", 0.0372, 0.5027, 0.2725], ["Na", "4c", 0.1157, 0.5021, 0.0087], ["Na", "4c", 0.1778, 0.5, 0.7589], ["Na", "4c", 0.1824, 0.2192, 0.2553], ["Na", "4c", 0.2484, 0.4442, 0.5503], ["W", "4c", 0.0454, 0.2522, 0.8035], ["W", "4c", 0.0452, 0.7527, 0.8033], ["W", "4c", 0.1078, 0.2551, 0.5283], ["W", "4c", 0.1081, 0.74, 0.5312], ["W", "4c", 0.1814, 0.0003, 0.7279], ["W", "4c", 0.2483, 0.7272, 0.969], ["Se", "4c", 0.1143, 0.0024, 0.0032], ["Se", "4c", 0.1892, 0.6422, 0.2688], ["O", "4c", 0.0054, 0.2991, 0.7242], ["O", "4c", 0.0052, 0.7058, 0.7251], ["O", "4c", 0.0441, 0.0023, 0.7055], ["O", "4c", 0.0475, 0.1991, 0.0569], ["O", "4c", 0.0476, 0.8055, 0.057], ["O", "4c", 0.0601, 0.5022, 0.8506], ["O", "4c", 0.065, 0.2962, 0.5283], ["O", "4c", 0.065, 0.7082, 0.5332], ["O", "4c", 0.1008, 0.1883, 0.8496], ["O", "4c", 0.1014, 0.8156, 0.8521], ["O", "4c", 0.1017, 0.0005, 0.4857], ["O", "4c", 0.112, 0.6864, 0.2877], ["O", "4c", 0.1138, 0.3096, 0.2877], ["O", "4c", 0.1193, 0.4992, 0.6438], ["O", "4c", 0.1522, 0.1875, 0.6405], ["O", "4c", 0.1514, 0.8141, 0.6404], ["O", "4c", 0.1541, 0.0097, 0.9985], ["O", "4c", 0.1729, 0.5006, 0.084], ["O", "4c", 0.1948, 0.4956, 0.4629], ["O", "4c", 0.2013, 0.003, 0.521], ["O", "4c", 0.2061, 0.8023, 0.8767], ["O", "4c", 0.2092, 0.1593, 0.8936], ["O", "4c", 0.23, 0.6708, 0.2366], ["O", "4c", 0.2398, 0.2471, 0.2677], ["O", "4c", 0.2408, 0.4644, 0.9255]], "relaxed_in": "r²SCAN", "before_relaxation": {"source": "a measured one from the Crystallography Open Database", "space_group": "C2", "cell": {"a": 42.169, "b": 7.269, "c": 6.749, "beta": 98.48}, "sites": [["Na", "4c", 0.036, 0, 0.3199], ["Na", "4c", 0.0378, 0.5041, 0.2687], ["Na", "4c", 0.1161, 0.5004, 0.0056], ["Na", "4c", 0.1787, 0.493, 0.7622], ["Na", "4c", 0.1815, 0.2209, 0.2586], ["Na", "4c", 0.2476, 0.4438, 0.5501], ["W", "4c", 0.0454, 0.2523, 0.8044], ["W", "4c", 0.0453, 0.7526, 0.8041], ["W", "4c", 0.1077, 0.255, 0.5277], ["W", "4c", 0.1081, 0.7397, 0.5311], ["W", "4c", 0.1814, 0.0002, 0.7271], ["W", "4c", 0.2484, 0.7265, 0.9689], ["Se", "4c", 0.1139, 0.0022, 0.0018], ["Se", "4c", 0.1893, 0.6457, 0.2688], ["O", "4c", 0.0054, 0.3029, 0.7234], ["O", "4c", 0.0055, 0.7044, 0.722], ["O", "4c", 0.0436, 0.0018, 0.7031], ["O", "4c", 0.0473, 0.1981, 0.0555], ["O", "4c", 0.0469, 0.8076, 0.0583], ["O", "4c", 0.0601, 0.5024, 0.8516], ["O", "4c", 0.0649, 0.2973, 0.5273], ["O", "4c", 0.0646, 0.7055, 0.5336], ["O", "4c", 0.1005, 0.1876, 0.8468], ["O", "4c", 0.101, 0.8145, 0.8488], ["O", "4c", 0.1016, 0.0017, 0.4859], ["O", "4c", 0.1118, 0.6875, 0.2897], ["O", "4c", 0.1137, 0.311, 0.2877], ["O", "4c", 0.1196, 0.4982, 0.6442], ["O", "4c", 0.1521, 0.1876, 0.6382], ["O", "4c", 0.1521, 0.8165, 0.6398], ["O", "4c", 0.1536, 0.0097, 0.9974], ["O", "4c", 0.1734, 0.506, 0.0863], ["O", "4c", 0.1951, 0.5024, 0.462], ["O", "4c", 0.2019, 0.002, 0.523], ["O", "4c", 0.2062, 0.8054, 0.8778], ["O", "4c", 0.2091, 0.1627, 0.8922], ["O", "4c", 0.23, 0.6701, 0.2385], ["O", "4c", 0.2394, 0.2518, 0.2647], ["O", "4c", 0.2412, 0.4669, 0.9247]]}}, "notes_on_the_results": {"notes": ["Through its 7 to 8 O, each Na shares faces with 0 to 2 Na, edges with 0 to 5 Na, 2 to 6 W and 0 to 1 Se, and corners with 0 to 1 Na, 0 to 6 W and 0 to 3 Se. Through its 6 O, each W shares edges with 3 to 5 Na and 0 to 1 W, and corners with 1 to 4 Na, 2 to 4 W (W–O–W 129 to 158°) and 1 Se. Through its 3 O, Se1 shares corners with 3 Na and 5 W. Through its 3 O, Se2 shares edges with 2 Na, and corners with 4 Na and 1 W.", "The relaxed crystal is itself among the listed phases, one from the Materials Project, and the Materials Project or the COD lists a sample in its space group.", "No moments survive from a start with parallel spins.", "The band gap is indirect, from a point near k = (0.5, 0.36, −0.5) to the zone-boundary point k = (1, 0, 0). The least direct gap lies at the zone-boundary point k = (1, 0, −0.5). Here k is in the reciprocal axes of the conventional cell.", "Its band edges weren't searched for again with spin–orbit coupling, so its gap with that may be too wide."]}, "run_times": {"relaxation_and_ground_state": ["The learned potential PET-MAD, first guess at the structure, which DFT may not use (78 atoms): 35 s on 4 vCPUs (AMD EPYC).", "r²SCAN single point, 3 runs (78 atoms): from 29 s (9 k-points) to 87 s (20 k-points, spin-polarised) on 16 vCPUs, summing to 2.5 min.", "r²SCAN relaxation (78 atoms, 20 k-points, 14 steps): 3.3 min on 16 vCPUs (Intel Xeon).", "r²SCAN single point with band energies, 2 runs (78 atoms, 20 k-points): 1.9 min (bands at 44 k-points) and 5.4 min (bands at 49 k-points) on 16 vCPUs (Intel Xeon).", "r²SCAN+SOC single point with band energies (78 atoms, 9 k-points, bands at 13 k-points): 4.8 min on 16 vCPUs (Intel Xeon).", "Together these used 4.8 vCPU-hours."]}}